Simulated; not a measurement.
{"formula": "KMn(SeO4)2", "space_group": "P-1", "property": "band gap and magnetic moments under pressure", "method": {"name": "r²SCAN, from cells of slightly less and more volume with the shape and atoms relaxed, at 0 K", "program": "dft", "known_error": "In our tests of r²SCAN on nine mostly stiff crystals without moments, the gap's dE/d ln V was on average 1.0 eV from the measured one and its dE/dP 7 meV per GPa, though a soft crystal's error per GPa can be many times that, and those tests say nothing of a magnet's slopes."}, "notes": ["The remaining notes are on the crystal's structure and ground state.", "r²SCAN can choose the wrong magnetic order, or give one to a crystal that really has none."], "caution": "Some of these results are doubtful; see the notes after them.", "values": {"gap_slope_with_pressure_meV_per_GPa": -29.4, "gap_slope_with_log_volume_eV": 0.78, "least_direct_gap_slope_with_log_volume_eV": 0.76, "log_moment_slope_with_log_volume": 0.04, "hydrostatic_bulk_modulus_GPa": 26.6}, "structure": {"cell": {"a": 4.838, "b": 5.012, "c": 7.95, "alpha": 83.02, "beta": 85.35, "gamma": 68.09}, "sites": [["K", "1a", 0, 0, 0], ["Mn", "1b", 0, 0, 0.5], ["Se", "2i", 0.3846, 0.3709, 0.2958], ["O", "2i", 0.2372, 0.2331, 0.4646], ["O", "2i", 0.2435, 0.7758, 0.6859], ["O", "2i", 0.2788, 0.7183, 0.311], ["O", "2i", 0.3149, 0.3054, 0.1135]], "relaxed_in": "r²SCAN", "starting_structure": "a calculated one from the Materials Project"}, "ground_state": {"method": "r²SCAN", "program": "dft", "energy_above_hull_meV_per_atom": 33, "band_gap_eV": 1.24, "magnetic_order": "antiferromagnetic"}, "notes_on_the_results": {"notes": ["With 2% less and more volume (steps of 0.02 in ln V), and the shape and atoms relaxed, in the same magnetic order, the pressure changes by +0.57 and −0.50 GPa, which is a bulk modulus of 26.6 GPa. Each 1% of volume changes a by 0.22%, b by 0.30% and c by 0.54%, and the angles too.", "The r²SCAN gap changes by −16 meV when squeezed and by +16 meV when stretched, so dE/d ln V is 0.78 eV and dE/dP is −29.4 meV per GPa.", "The least direct gap changes by −15 meV when squeezed and by +15 meV when stretched, so its dE/d ln V is 0.76 eV and its dE/dP is −28.5 meV per GPa.", "The integral of the spin density's size, which is 0.35 μB per atom, changes by −0.09% when squeezed and by +0.09% when stretched, so d ln m/d ln V is 0.04.", "A slope of under 1 eV in the volume is within the method's error, so even its sign is unsure.", "The remaining notes are on the crystal's structure and ground state.", "Without a U, the gap in r²SCAN of a compound with moments on an open d shell can be several times too narrow."]}, "run_times": {"this_property": ["r²SCAN relaxation in a fixed cell, 9 runs (24 atoms, 112 k-points, spin-polarised): from 35 s (2 steps) to 2.4 min (7 steps) on 16 vCPUs (AMD EPYC), summing to 10 min.", "r²SCAN single point with band energies, 3 runs (24 atoms, 112 k-points, bands at 78 k-points, spin-polarised): 45 to 46 s each on 16 vCPUs (AMD EPYC), summing to 2.3 min.", "Together these used 3.3 vCPU-hours."]}}